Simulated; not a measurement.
{"formula": "Cs2ZrBr4Cl2", "space_group": "C2/m", "property": "refractive index and optical absorption", "method": {"name": "r²SCAN+rVV10 by independent particles, moved to HSE06's gap, without excitons, local fields, phonons or spin–orbit coupling", "program": "dft", "known_error": "In our tests on 54 crystals with direct gaps over 1.2 eV, it missed the refractive index measured below the gap by 3% on average, while Abbe numbers were about a quarter too high, and absorption near the edge was often only half the measured."}, "notes": ["The onsets share the error of HSE06's gap. In our tests on 150 semiconductors to which it gave 1 to 4 eV, HSE06 missed the measured gap by 0.3 eV on average, and was up to about 1 eV too narrow in ionic ones.", "Coordinates of k are in the reciprocal axes of the conventional cell.", "The remaining notes are on the crystal's structure and ground state.", "The gap of a halide in r²SCAN+rVV10 is typically 25 to 35% too narrow, by our tests."], "structure": {"cell": {"a": 12.853, "b": 7.536, "c": 6.154, "beta": 88.54}, "sites": [["Cs", "4i", 0.3313, 0, 0.2614], ["Zr", "2a", 0, 0, 0], ["Br", "8j", 0.0849, 0.2489, 0.2385], ["Cl", "4i", 0.1579, 0, 0.7638]], "relaxed_in": "r²SCAN+rVV10", "starting_structure": "a calculated one from the Alexandria database"}, "values": {"refractive_index_at_long_wavelengths": 1.89, "electronic_permittivity": 3.55, "refractive_index_at_589_nm": 1.94, "refractive_index_at_589_nm_by_polarisation": {"at 40° from a": 1.9, "at 38° from c": 1.96, "along b": 1.97}, "birefringence_at_long_wavelengths": 0.053, "birefringence_at_589_nm": 0.068, "abbe_number": 20, "onset_of_direct_absorption_at_1_per_μm_eV": 4.16, "onset_above_band_gap_eV": 0.19, "onset_of_direct_absorption_at_10_per_μm_eV": 4.22, "direct_absorption_at_589_nm_per_μm": 0, "efficiency_of_an_ideal_solar_cell_0.5_μm_thick_by_direct_absorption_percent": 0.0}, "ground_state": {"method": "r²SCAN+rVV10", "program": "dft", "energy_above_hull_meV_per_atom": 16, "magnetic_order": "none"}, "notes_on_the_results": {"notes": ["Every transition is moved up by 0.77 eV, which makes the least direct gap 4.00 eV, as in HSE06. The band gap in HSE06 is 3.97 eV, and without phonons nothing is absorbed between the two.", "The transition across r²SCAN+rVV10's least direct gap, at a point near k = (0.93, 0, −0.35), is weak: its Kane energy 2|p|²/m is 0.01 eV, as a mean over polarisations. The first transition at that point whose mean Kane energy is 1 eV or more lies 0.26 eV higher.", "Some polarisation reaches 1 per μm at 4.11 eV, and at 4.31 eV all of them do, a spread of 0.20 eV. The first polarisation lies at 30° from c and the last at 21° from a, 80° apart.", "Up to 11 eV, the mean ε₂, smoothed by 0.1 eV, has peaks of 4.1 at 4.7 eV, 4.7 at 8.7 eV and 3.1 at 10.6 eV."]}, "run_times": {"this_property": ["HSE06 single point with band energies (9 atoms, 3×3×3 k-mesh, bands at 8 k-points): 14 s on 16 vCPUs (Intel Xeon).", "r²SCAN+rVV10 single point with independent-particle optics (9 atoms, 50 k-points, 93 bands, k·p interpolation between the k-points): 53 s on 4 vCPUs (Intel Xeon).", "r²SCAN+rVV10 single point with independent-particle optics (9 atoms, 50 k-points, 1 k-point for the optics, 27 empty bands): 35 s on 4 vCPUs (Intel Xeon).", "Together these used 9.6 vCPU-minutes."]}}